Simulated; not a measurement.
{"formula": "VMoFe2", "space_group": "P4/mmm", "property": "orbital make-up of the electronic states", "method": {"name": "r²SCAN, with Löwdin's projections of the states", "program": "our DFT code", "known_error": "In our tests on 61 crystals, our DFT code and VASP agreed within 0.05 eV on a centre and 1 point on a share nine times in ten, but another choice of orbitals often changes a share by 10 to 60% of itself, and typically moves a centre by 0.1 eV, or by 0.3 for an early metal's d and 0.7 for a metal's p."}, "notes": ["Our DFT code projects the states on free atoms' orbitals, made orthogonal by Löwdin's method, and our own script averages over energy, so counts and shares are approximate.", "A shell's centre is the mean energy of the middle 80% of its filled states, over all its element's atoms, and its marks are the means around their 10% and 90% points. Its count includes its share of the bonds, so a formally empty shell has one too.", "Energies are from the Fermi level, and states are counted down to −12 eV, or −17 for V 3d and Mo 4d. A shell may have gaps between its marks, so its centre is a mean and needn't be a level. Weight in a distant band can pull a mark far out, and the centre too.", "Densities of states are of both spins, and are converged to about 5%, except beside narrow peaks and in dips. Those at the Fermi level are averaged over about 0.1 eV, so beside a steep edge they take in its tail.", "The rest of the states lies in shells that aren't named, such as most elements' outer s, or in no orbital, as between the atoms. Most metals' empty p shells aren't projected on, so their neighbours' counts and shares take in part of that weight.", "The remaining notes are on the crystal's structure and ground state.", "r²SCAN puts the magnetic metals Cr, Fe and Co too low in energy beside many of their compounds, so one that has been made can seem unstable, most of all where that element is among its competing phases.", "r²SCAN can give a metal moments that are too large, or that the real one lacks, and can choose the wrong order."], "values": {"filled_shells": {"V 3d": {"electrons_per_atom": 3.9, "centre_eV": -2.2, "lower_mark_eV": -4.2, "upper_mark_eV": -0.6}, "Mo 4d": {"electrons_per_atom": 5.4, "centre_eV": -2.43, "lower_mark_eV": -4.7, "upper_mark_eV": -0.5}, "Fe 3d": {"electrons_per_atom": 6.7, "centre_eV": -2.86, "lower_mark_eV": -4.5, "upper_mark_eV": -1.0}}, "states_at_the_fermi_level_per_eV_per_atom": 0.63, "mean_states_per_eV_per_atom_in_ranges_from_the_fermi_level": {"−1.5 to 0 eV": 1.09, "−0.3 to 0 eV": 0.83, "0 to 0.3 eV": 0.52, "0 to 1.5 eV": 1.01}, "shares_at_the_fermi_level_percent": {"Fe 3d": 34, "Mo 4d": 28, "V 3d": 25, "the rest": 13}, "states_at_the_fermi_level_per_eV_per_atom_of_its_element": {"V 3d": 0.63, "Mo 4d": 0.7, "Fe 3d": 0.42}}, "structure": {"cell": {"a": 2.97, "c": 5.996}, "sites": [["V", "1a", 0, 0, 0], ["Mo", "1b", 0, 0, 0.5], ["Fe", "2h", 0.5, 0.5, 0.236]], "relaxed_in": "r²SCAN", "starting_structure": "a calculated one from the Alexandria database"}, "ground_state": {"method": "r²SCAN", "program": "our DFT code", "energy_above_hull_meV_per_atom": 186, "magnetic_order": "ferrimagnetic"}, "notes_on_the_results": {"notes": ["Within 1.5 eV of the Fermi level the density of states, per eV and atom and averaged over about 0.1 eV, is highest (1.41) at −1.10 eV. Within 1.5 eV of the Fermi level it is lowest (0.48) at +0.25 eV."]}, "run_times": {"this_property": ["Our DFT code, r²SCAN single point with density of states (4 atoms, 864 k-points, 5,324-point k-mesh for the density of states, spin-polarised): 99 s on 4 vCPUs (Intel Xeon)."]}}